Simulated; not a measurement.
{"formula": "ZrO2", "space_group": "P2_1/c", "property": "a dopant's or impurity's charge states, levels and formation energy", "of": {"defect": "Ca on Zr's site"}, "series": ["Guests on Zr's site in ZrO2 (P2_1/c)", "Ca on Zr's site in different crystals"], "results": {"r²SCAN": {"method": {"name": "r²SCAN supercell at one k-point, searched from several starting structures in PBEsol, corrected for its size, and set against HSE06's band edges, with the energies of the states that are stable or nearly so from a larger supercell of 144 atoms", "program": "VASP 6.6.1 for the supercells and the alignment of the band edges, and our DFT code for the host's permittivities, gap in HSE06 and competing phases, with our own scripts for the search, the relaxations and the size correction", "known_error": "As it's run here, against 16 measured levels of s and p elements on a site (12 in Si or Ge), this method was 0.09 eV off on average, or 7% of the gap (34% at worst), where guessing mid-gap is 31% off. That passed our mark. It gave no value for 2 more. The tests of the method as it's run here weren't blind: the calculation, and our rules for which values count, were refined after results on those cases had been seen, though nothing was fitted to them. Formation energies were checked only for 8 interstitial 3d metals in Si, and were 0.43 eV (16%) from measured ones on average, and mostly too low.", "formation_energies": "They are VASP's, all lowered by 0.09 eV, which is our DFT code's difference from it on single points at a charge of −2, each with its own elements. That is because VASP's PAW files here are lighter."}, "values": {"host_band_gap_in_HSE06_eV": 5.21, "stable_charges": [0, -2], "further_charges_may_be_stable": true, "transition_levels": [{"charges": "0/-2", "above_valence_band_eV": 1.17, "below_conduction_band_eV": 4.04}], "formation_energy_with_fermi_level_at_valence_band_top_eV": {"0": 3.22, "-2": 5.56}, "formation_energy_with_fermi_level_in_mid_gap_eV": 0.35, "growth_for_these_energies": {"favours_the_defect": "most", "chemical_potentials_from_elements_at_0_K_eV": {"Ca": -5.67, "Zr": -9.04}, "in_equilibrium_with": ["O₂ gas at 1000 K and 1 bar", "solid Ca₂Zr₇O₁₆ (structure by analogy)"]}}, "bader_charges": {"method": "Bader's partition of r²SCAN's density in our DFT code, on VASP's structures and spins, in units of e. They are usually much smaller than formal charges.", "by_the_cell's_charge": {"+1": {"guest": 1.56, "atom_that_it_replaces": 2.69, "nearest_neighbours": [{"element": "O", "count": 7, "mean_charge": -1.1, "in_the_perfect_crystal": -1.35}]}, "0": {"guest": 1.57, "atom_that_it_replaces": 2.69, "nearest_neighbours": [{"element": "O", "count": 7, "mean_charge": -1.18, "in_the_perfect_crystal": -1.35}]}, "−2": {"guest": 1.57, "atom_that_it_replaces": 2.69, "nearest_neighbours": [{"element": "O", "count": 7, "mean_charge": -1.34, "in_the_perfect_crystal": -1.35}]}}}, "second_code": {"method": "Our DFT code repeated the stable states in r²SCAN as single points on VASP's structures and spins, with its own PAW files and its own energies of the elements. It then searched each for a lower electronic state, with the spin free and the atoms held. The structures, the band edges, any change in a larger supercell and any hydrogen-like estimate are taken from the first calculation, so those aren't checked.", "levels_above_valence_band": {"(0/−2)": {"VASP_eV": 1.17, "dft_eV": 1.17, "difference_as_percent_of_the_gap": 0.1}}, "formation_energy_from_the_elements_in_mid_gap": {"VASP_eV": 3.82, "dft_eV": 3.73, "difference_as_percent": -2.3}, "search_by_charge": {"+1": "It found no state more than 0.05 eV lower.", "0": "It found no state more than 0.05 eV lower.", "−2": "It found no state more than 0.05 eV lower."}}}, "HSE06": {"method": {"name": "HSE06 supercell at one k-point, with the atoms relaxed from where r²SCAN left them after a search in PBEsol, and also from where the other hybrid did, and corrected for its size, with r²SCAN's changes of energy in a larger supercell of 144 atoms", "program": "Our DFT code, after the semilocal runs in VASP 6.6.1, with our own scripts for the search, the relaxations and the size correction", "known_error": "As it's run here, against 18 measured levels of s and p elements on a site (13 in Si or Ge), this method was 0.08 eV off on average, or 9% of the gap (36% at worst), and mostly too high, where guessing mid-gap is 32% off. That passed our mark. The tests of the method as it's run here weren't blind: the calculation, and our rules for which values count, were refined after results on those cases had been seen, though nothing was fitted to them."}, "values": {"host_band_gap_eV": 5.29, "stable_charges": null, "transition_levels": [{"charges": "+1/0", "above_valence_band_eV": null, "below_conduction_band_eV": null}, {"charges": "0/-2", "above_valence_band_eV": 1.27, "below_conduction_band_eV": 4.02}]}}, "DD-RSH-CAM": {"method": {"name": "DD-RSH-CAM supercell at one k-point, with the atoms relaxed from where r²SCAN left them after a search in PBEsol, and also from where the other hybrid did, and corrected for its size, with r²SCAN's changes of energy in a larger supercell of 144 atoms", "program": "Our DFT code, after the semilocal runs in VASP 6.6.1, with our own scripts for the search, the relaxations and the size correction", "known_error": "As it's run here, against 16 measured levels of s and p elements on a site (13 in Si or Ge), this method was 0.10 eV off on average, or 10% of the gap (42% at worst), and mostly too high, where guessing mid-gap is 31% off. That passed our mark. It gave no value for 2 more. The tests of the method as it's run here weren't blind: the calculation, and our rules for which values count, were refined after results on those cases had been seen, though nothing was fitted to them."}, "values": {"host_band_gap_eV": 6.33, "stable_charges": null, "transition_levels": [{"charges": "+1/0", "above_valence_band_eV": null, "below_conduction_band_eV": null}, {"charges": "0/-2", "above_valence_band_eV": 1.96, "below_conduction_band_eV": 4.36}]}}}, "formation_energy_from_the_elements_in_mid_gap": {"about": "The guest comes from its element at 0 K, and any atom that it replaces returns to its own, so no compound limits their chemical potentials. The Fermi level is in the middle of HSE06's gap, and each method has its own lowest charge there. The elements have r²SCAN's structures and magnetic orders in each method, but for weak moments and moves worth under 0.05 eV, and any change that r²SCAN found in a larger supercell is added in each. Unless it's noted otherwise, the r²SCAN and rev-vdW-DF2 values are VASP's, shifted by our DFT code's difference from it on single points in r²SCAN. The HSE06 value comes from the same code and supercells as its levels, with no dispersion forces. The rev-vdW-DF2 value comes from single points in VASP on r²SCAN's structures and spins, at each charge within 0.5 eV of the lowest in r²SCAN. HSE06's and rev-vdW-DF2's formation energies haven't been checked against measurements. HSE06's value rests on elemental Zr, and a hybrid is poorly suited to a metal with partly filled d bands.", "r²SCAN": {"program": "VASP, shifted towards our DFT code", "charge": -2, "energy_eV": 3.73}, "HSE06": {"program": "our DFT code", "charge": -2, "energy_eV": 3.86, "by_charge_with_fermi_level_at_valence_band_top_eV": {"0": 6.61, "−2": 9.15}}, "rev-vdW-DF2": {"program": "VASP, shifted towards our DFT code", "charge": -2, "energy_eV": 3.2}, "agreement": {"on_the_sign": "they agree", "spread_eV": 0.66, "spread_as_percent_of_the_mean_size": 18}}, "explaining_quantities": {"about": "These are for the first supercell, and the charges that came out stable, except those whose energy is only an estimate. Each functional relaxes from the last one's structure, and stops once it's predicted to gain under 8 meV more (16 in r²SCAN, after its first step), so distances may be a few hundredths of an Å off its own minimum, or still the last one's. One k-point can split bonds that should be equal, by as much as 6% for a soft centre in a narrow gap, and so a splitting of that size doesn't show a real distortion. A guest's move off its site may be false too. Orbitals are Kohn–Sham ones at the supercell's one k-point, which misses the band edges, and count from that functional's own valence-band top with no correction for the cell's charge, so they aren't transition levels. The nearest atoms needn't all be bonded.", "host_band_edges_on_r²SCAN's_structure_with_the_mean_potentials_aligned": {"r²SCAN": {"valence_band_top_eV": 0.0, "conduction_band_bottom_eV": 4.15}, "HSE06": {"valence_band_top_eV": -0.7, "conduction_band_bottom_eV": 4.51}}, "host_static_permittivity_in_r²SCAN_principal_values": [16.5, 22.8], "r²SCAN": {"moments_and_shares": "within VASP's atomic spheres", "nearest_atoms_of_the_replaced_atom_Å": {"O": [2.06, 2.07, 2.15, 2.16, 2.17, 2.26, 2.26]}, "by_charge": {"+1": {"is_settled": false, "nearest_atoms_Å": {"O": [2.22, 2.24, 2.27, 2.28, 2.29, 2.31, 2.32]}, "guest_off_its_site_Å": 0.27, "largest_move_of_a_host_atom_Å": 1.06, "the_cell's_moment_μB": 1, "moment_on_the_guest_μB": 0.0, "highest_filled_orbital": {"eV": -0.05, "percent_on_the_guest": 0}, "lowest_empty_orbital": {"eV": 0.82, "percent_on_the_guest": 0}}, "0": {"no_atom_moved_in_this_functional": true, "nearest_atoms_Å": {"O": [2.21, 2.21, 2.29, 2.32, 2.33, 2.34, 2.38]}, "guest_off_its_site_Å": 0.16, "largest_move_of_a_host_atom_Å": 1.39, "the_cell's_moment_μB": 0, "highest_filled_orbital": {"eV": -0.02, "percent_on_the_guest": 1}, "lowest_empty_orbital": {"eV": 3.79, "percent_on_the_guest": 0}}, "-2": {"no_atom_moved_in_this_functional": true, "nearest_atoms_Å": {"O": [2.2, 2.21, 2.27, 2.33, 2.35, 2.35, 2.41]}, "guest_off_its_site_Å": 0.05, "largest_move_of_a_host_atom_Å": 0.16, "the_cell's_moment_μB": 0, "highest_filled_orbital": {"eV": 0.02, "percent_on_the_guest": 0}, "lowest_empty_orbital": {"eV": 4.36, "percent_on_the_guest": 0}}}}, "HSE06": {"moments_and_shares": "Hirshfeld's and Voronoi's, in our DFT code", "nearest_atoms_of_the_replaced_atom_Å": {"O": [2.06, 2.06, 2.15, 2.15, 2.17, 2.26, 2.27]}, "by_charge": {"+2": {"is_settled": false, "nearest_atoms_Å": {"O": [2.18, 2.22, 2.28, 2.32, 2.34, 2.45, 2.61]}, "guest_off_its_site_Å": 0.16, "largest_move_of_a_host_atom_Å": 1.2, "the_cell's_moment_μB": 0, "highest_filled_orbital": {"eV": -0.1, "percent_on_the_guest": 0}, "lowest_empty_orbital": {"eV": 4.62, "percent_on_the_guest": 2}}, "+1": {"is_settled": false, "nearest_atoms_Å": {"O": [2.22, 2.24, 2.24, 2.29, 2.29, 2.3, 2.32]}, "guest_off_its_site_Å": 0.28, "largest_move_of_a_host_atom_Å": 1.14, "the_cell's_moment_μB": 1, "moment_on_the_guest_μB": 0.01, "highest_filled_orbital": {"eV": -0.05, "percent_on_the_guest": 0}, "lowest_empty_orbital": {"eV": 2.39, "percent_on_the_guest": 0}}, "0": {"is_settled": false, "nearest_atoms_Å": {"O": [2.23, 2.23, 2.31, 2.31, 2.32, 2.35, 2.39]}, "guest_off_its_site_Å": 0.17, "largest_move_of_a_host_atom_Å": 1.39, "the_cell's_moment_μB": 0, "highest_filled_orbital": {"eV": -0.02, "percent_on_the_guest": 1}, "lowest_empty_orbital": {"eV": 5.27, "percent_on_the_guest": 1}}, "-2": {"is_settled": false, "nearest_atoms_Å": {"O": [2.21, 2.22, 2.28, 2.33, 2.35, 2.37, 2.41]}, "guest_off_its_site_Å": 0.06, "largest_move_of_a_host_atom_Å": 0.17, "the_cell's_moment_μB": 0, "highest_filled_orbital": {"eV": -0.01, "percent_on_the_guest": 0}, "lowest_empty_orbital": {"eV": 5.48, "percent_on_the_guest": 0}}}}, "DD-RSH-CAM": {"moments_and_shares": "Hirshfeld's and Voronoi's, in our DFT code", "nearest_atoms_of_the_replaced_atom_Å": {"O": [2.05, 2.07, 2.14, 2.14, 2.16, 2.27, 2.29]}, "by_charge": {"+2": {"is_settled": false, "nearest_atoms_Å": {"O": [2.17, 2.2, 2.26, 2.32, 2.36, 2.42, 2.51]}, "guest_off_its_site_Å": 0.25, "largest_move_of_a_host_atom_Å": 1.19, "the_cell's_moment_μB": 0, "highest_filled_orbital": {"eV": -0.11, "percent_on_the_guest": 0}, "lowest_empty_orbital": {"eV": 3.32, "percent_on_the_guest": 0}}, "+1": {"is_settled": false, "nearest_atoms_Å": {"O": [2.23, 2.23, 2.26, 2.29, 2.29, 2.3, 2.32]}, "guest_off_its_site_Å": 0.28, "largest_move_of_a_host_atom_Å": 1.41, "the_cell's_moment_μB": 1, "moment_on_the_guest_μB": 0.0, "highest_filled_orbital": {"eV": -0.05, "percent_on_the_guest": 0}, "lowest_empty_orbital": {"eV": 3.96, "percent_on_the_guest": 0}}, "0": {"is_settled": false, "nearest_atoms_Å": {"O": [2.23, 2.23, 2.3, 2.31, 2.32, 2.36, 2.37]}, "guest_off_its_site_Å": 0.18, "largest_move_of_a_host_atom_Å": 1.4, "the_cell's_moment_μB": 0, "highest_filled_orbital": {"eV": -0.02, "percent_on_the_guest": 1}, "lowest_empty_orbital": {"eV": 6.33, "percent_on_the_guest": 1}}, "-2": {"is_settled": false, "nearest_atoms_Å": {"O": [2.21, 2.23, 2.29, 2.32, 2.35, 2.39, 2.42]}, "guest_off_its_site_Å": 0.07, "largest_move_of_a_host_atom_Å": 0.19, "the_cell's_moment_μB": 0, "highest_filled_orbital": {"eV": 0.02, "percent_on_the_guest": 0}, "lowest_empty_orbital": {"eV": 6.53, "percent_on_the_guest": 0}}}}}, "structure": {"host": {"relaxed_in": "r²SCAN", "relaxed_by": "our DFT code", "cell": {"a": 5.153, "b": 5.225, "c": 5.33, "beta": 99.41}, "sites": [["Zr", "4e", 0.2239, 0.0421, 0.2903], ["O", "4e", 0.0504, 0.7427, 0.5221], ["O", "4e", 0.4311, 0.167, 0.6554]], "starting_structure": "a measured one from the Crystallography Open Database"}, "defect_in_r²SCAN": {"supercell_vectors_Å": [[6.014, -5.225, -5.27], [6.014, 5.225, -5.27], [3.43, 0.0, 10.51]], "the_16_nearest_atoms_from_the_guest_by_charge_Å": {"+1, not settled": [["O", -0.53, -1.49, -1.57], ["O", -1.02, -1.58, 1.22], ["O", -1.53, 1.29, 1.06], ["O", 1.87, 1.05, -0.78], ["O", 1.04, 0.8, 1.87], ["O", -0.87, 1.24, -1.75], ["O", 2.28, -0.18, -0.4], ["Zr", -2.02, -2.54, -0.48], ["Zr", -2.5, -0.36, 2.16], ["Zr", -2.0, 2.7, -0.47], ["O", -3.24, -1.0, 0.27], ["Zr", -0.19, 2.27, 2.54], ["Zr", -1.55, -0.32, -3.1], ["Zr", 2.74, -0.2, 2.23], ["O", 1.57, -1.83, 2.72], ["Zr", 0.59, 2.32, -2.79]], "0": [["O", -0.71, -1.45, -1.51], ["O", 2.0, -0.91, 0.29], ["O", -1.16, -1.48, 1.3], ["O", 1.03, 1.0, 1.82], ["O", 1.07, 1.96, 0.66], ["O", -1.0, 1.27, -1.69], ["O", -1.65, 1.3, 1.11], ["Zr", -2.21, -2.46, -0.4], ["Zr", 2.68, -0.36, 2.18], ["Zr", -2.14, 2.74, -0.38], ["Zr", -1.73, -0.3, -3.04], ["Zr", -2.67, -0.31, 2.27], ["Zr", -0.42, 2.38, 2.56], ["O", -3.45, -1.0, 0.38], ["O", 1.3, -1.7, 2.92], ["Zr", 0.38, 2.39, -2.76]], "-2": [["O", 1.9, -1.06, 0.32], ["O", 1.2, 1.69, -0.75], ["O", -0.73, -1.53, -1.52], ["O", 0.8, 0.73, 2.06], ["O", -1.68, 1.24, 1.08], ["O", -1.18, -1.6, 1.25], ["O", -1.22, 1.16, -1.73], ["Zr", 2.48, -0.39, 2.19], ["Zr", -2.23, -2.55, -0.43], ["Zr", -2.19, 2.62, -0.41], ["Zr", 0.45, 2.21, -2.61], ["Zr", -0.43, 2.19, 2.63], ["Zr", -2.64, -0.37, 2.19], ["Zr", -1.79, -0.38, -3.04], ["O", -3.41, -1.01, 0.25], ["O", 1.3, -1.93, 2.91]]}}}, "notes": {"on all the methods": ["Charges from +2 to −2 were calculated, in a supercell of 72 atoms whose images lie 9.6 Å apart. There, at one mean-value k-point, away from Γ, VASP relaxed 84 defect structures with PBEsol, and then, with r²SCAN, the best at each charge that the defect held. A relaxation stops, often at its first step in the second functional, once it is predicted to gain under 4 meV more in the first or 8 meV in the second (16 after its first step), and that gain is counted. One that runs out of steps may have up to 50 meV left. The size correction (after Kumagai and Oba) uses a static permittivity of 17 to 23 by axis. Of the structures in PBEsol, 28 began from random distortions, at charges of +1, 0 and −2, and 23 of these came to no usable end. Where PBEsol left other forms near the best there, the lowest few were relaxed in r²SCAN too. That stage found no clearly lower state that is counted.", "Only the nearest neighbours are listed, so longer bonds may be left out.", "Every value leaves out spin–orbit coupling, which in r²SCAN hardly changes the host's gap.", "The host was relaxed with its symmetry kept. On a coarser k-mesh that both codes took, VASP's gap with the supercell's PAW files differs from our DFT code's in HSE06 by +0.003 eV (+0.1%), and in DD-RSH-CAM by +0.014 eV (+0.2%).", "DD-RSH-CAM's share of exact exchange comes from the electronic permittivity in r²SCAN, and wasn't made self-consistent. Fitted to the screening in the random-phase approximation on r²SCAN's bands, its inverse range is 1.47 Å⁻¹.", "The search can still miss a lower structure. In 91 settled defects of a random sample, twelve further random starting structures at each charge that they held lowered the least energy at some Fermi level by over 0.1 eV in 11, in r²SCAN's first supercell. The median of those falls was 0.4 eV (17% of the gap), and the largest 1.9 eV. Counting unstable charges too, 27 of 424 states fell by over 0.1 eV. This record's values include no such further random structures.", "To scale any error here, 0.1 eV is 1.9% of this crystal's gap in HSE06. The tests and other runs of ours that the methods' notes cite mostly used earlier builds of the programs."], "on r²SCAN": ["Aligned by the mean electrostatic potential, HSE06's valence-band top lies 0.70 eV below r²SCAN's, and its conduction-band bottom 0.36 eV above r²SCAN's, whose gap is 4.15 eV with the supercell's settings. Unless it is said below, a deep level stays put while those edges move, so its depth changes by that edge's shift.", "With r²SCAN, VASP also relaxed the states that are stable or nearly so in a larger supercell, of 144 atoms whose images lie 12.5 Å apart, and corrected them likewise. That changed their energies by +0.05 eV at +1, +0.07 eV at 0, 0.00 eV at −1 with the hole trapped and +0.01 eV at −2. The results include those changes, while the structures and the relaxation that follows a capture are the first cell's. Any other charge takes the change of the nearest one that was repeated without a trapped carrier. Counting from the valence-band top, the first cell alone gave (+1/0) at 0.60 eV; (0/−2) at 1.20 eV. Not all of that is settled.", "The level (0/−2) takes more than one electron at once, but there the charge −1 lies 0.07 eV higher with its hole self-trapped (and its self-interaction taken out), so near that a negative U isn't shown.", "At a charge of −2, it has 7 O at 2.20 to 2.41 Å, where Zr had 7 O at 2.05 to 2.27 Å. At a charge of 0, it has 7 O at 2.21 to 2.38 Å, where Zr had 7 O at 2.05 to 2.27 Å, and one O atom has moved 1.4 Å off its site, and two O have formed a bond of 1.50 Å. At a charge of +1, with one unpaired electron and 78% of the atoms' spin on two O, it has 7 O at 2.22 to 2.32 Å, where Zr had 7 O at 2.05 to 2.27 Å, and lies 0.3 Å off the site, and one O atom has moved 1.1 Å off its site, and two O have formed a bond of 1.35 Å.", "The following capture's numbers are only for information, and aren't settled, since one of its two states is never stable. At a charge of −1 the defect can capture an electron from the conduction-band bottom, which frees 4.11 eV. The atoms then move, by 2.4 amu^½ Å in mass-weighted distance, and give 1.32 eV to phonons, so the emission peaks at 2.79 eV. Of that relaxation, 0.28 eV is the correction for the cell's size, mostly for the ions' polarisation beyond it. The motion and its forces are only those within the cell. By the forces that set off that motion, the phonons' mean energy is 63 meV, and so the Huang–Rhys factor is 21. That makes the band 0.68 eV wide at half its height in the cold, and 0.74 eV at 300 K. The two states' parabolas cross 1.5 eV up, which is the classical barrier to capture without light. Any error in HSE06's gap passes into these energies. This capture is at the level (−1/−2), 1.09 eV above the valence-band top and 4.11 eV below the conduction-band bottom. That isn't among the levels above, since the state at a charge of −1 misses being stable by 0.07 eV where it comes nearest. In that state the hole traps itself. It is shared by two O, which close from 2.50 to 2.18 Å and hold 56% and 28% of its orbital.", "At a charge of +1, but for the move of the valence-band top to HSE06's, holes are bound hardly more deeply than in the perfect crystal, if at all, and may lie on the host. So that charge isn't counted. Whether a charge more positive than 0 is stable isn't known, since that turns on an energy that this method can't give.", "These numbers aren't settled, and are only for information. With the Fermi level at the valence-band top, the formation energy came out at 2.60 eV at a charge of +1. Counted from the valence-band top, the runs put the level (+1/0) at 0.63 eV.", "With the Fermi level at the valence-band top, the formation energy is 4.47 eV at a charge of −1. By these runs that charge is never stable.", "O₂ is taken as no richer than at 1000 K and 1 bar, and all else is at 0 K. With the Fermi level less than 2.43 eV below the conduction-band bottom its energy is below zero, so it would form until it had pushed the Fermi level back.", "HSE06 often makes so wide a gap too narrow, by a few tenths of an eV or, in the widest, by over 2 eV, so levels may lie further from one edge or both than is given, and one just inside the true gap may be missed. The edges' error also passes into the formation energies of charged states, and of those with a shallow or localised carrier.", "The chemical potentials rest on energies at 0 K in r²SCAN, by our DFT code, of the elements, the host and any competing phases, each relaxed within its symmetry and searched for lower magnetic states in small cells. Those phases were picked from lists of known and predicted crystals by earlier calculations and learned potentials' estimates, so one may have been missed. Unmeasured cells that seem to be only the host with a little of the guest weren't counted.", "The potentials depend on a compound of which our lists have no measured structure. If it isn't really so stable, the defect would usually cost less.", "Between the charges +1 and 0 this Ca's Bader charge changes by only 0.01 e, so the carriers that make that difference probably lie mostly on the host's atoms.", "Between the charges 0 and −2 this Ca's Bader charge changes by only 0.01 e, so the carriers that make that difference probably lie mostly on the host's atoms.", "This Ca has no valence electron left to give once the defect's charge is −2, so at 0 the further holes are on the host's atoms."], "on HSE06": ["Our DFT code then relaxed the perfect cell and seven of the defect's structures in HSE06, on the same lattice. The perfect cell's atoms moved by up to 0.01 Å, which gained 0.04 eV, and the defect's structures were given the same moves beforehand. The valence-band top and the gap of 5.29 eV are HSE06's by our DFT code for the crystal's own cell, whose atoms were relaxed likewise, but on a k-mesh and with its symmetry kept. That widened the gap by 0.08 eV.", "The study in r²SCAN has these doubts. At a charge of +1, but for the move of the valence-band top to HSE06's, holes are bound hardly more deeply than in the perfect crystal, if at all, and may lie on the host. So that charge isn't counted. Whether a charge more positive than 0 is stable isn't known, since that turns on an energy that this method can't give. The hybrid started only from its structures and what those became in the other hybrid, so a level beside a charge of +1 isn't settled here either.", "At a charge of +2, some of the holes are in a bond between the host's own O atoms. In HSE06 the lowest such bond that we found in the perfect crystal, calculated likewise, has its own level (+2/0) 0.67 eV above the valence-band top. The defect's state in HSE06 lies 0.19 eV higher than it would with such holes in such bonds far away (by that bond's energy in the first supercell), so they are taken as the host's, and that method counts no charge from +2 up. Whether a charge more positive than +1 is stable isn't known.", "At each structure's end our DFT code searched for a lower electronic state, with the net spin free. The atoms were held in that search, so it can miss a state that is lower only once they have moved. For the states that count it found none more than 0.03 eV lower.", "At a charge of +2 the defect was also relaxed from the structure and spin that it has in DD-RSH-CAM, which gave the state that counts, whose gain on relaxing is from there. At a charge of +1 the defect was also relaxed from the structure and spin that it has in DD-RSH-CAM, which gave no clearly lower state that it holds tightly.", "With r²SCAN, VASP also relaxed the states that are stable or nearly so in a larger supercell, of 144 atoms whose images lie 12.5 Å apart, and corrected them likewise. That changed their energies by +0.05 eV at +1, +0.07 eV at 0, 0.00 eV at −1 and +0.01 eV at −2. HSE06 wasn't run in that cell, and its energies at those charges are given the same changes. Any other charge takes the change of the nearest one that was repeated without a trapped carrier. Where its own hole is spread and not trapped, that state takes the change of the one without it.", "As the Fermi level rises through the gap, the defect's charge seems to go from +2 to +1, then 0, then −2. (+2/+1) isn't settled, and came out 0.53 eV above the valence-band top and 4.76 eV below the conduction-band bottom. (+1/0) isn't settled, and came out 0.71 eV above the valence-band top and 4.58 eV below the conduction-band bottom. (0/−2) lies 1.27 eV above the valence-band top and 4.02 eV below the conduction-band bottom. It takes more than one electron at once (negative U), and there the charge −1 lies 0.42 eV higher.", "Counting from the valence-band top, the study from r²SCAN's energies, in HSE06's gap of 5.21 eV on r²SCAN's structure, has (+1/0) at 0.63 eV; (0/−2) at 1.17 eV. Not all of that study's levels are settled.", "At a charge of −2, it has 7 O at 2.21 to 2.41 Å, where Zr had 7 O at 2.05 to 2.27 Å. At a charge of 0, it has 7 O at 2.23 to 2.39 Å, where Zr had 7 O at 2.05 to 2.27 Å, and one O atom has moved 1.4 Å off its site, and two O have formed a bond of 1.46 Å. At a charge of +1, with one unpaired electron and 87% of the atoms' spin on two O, it has 7 O at 2.22 to 2.32 Å, where Zr had 7 O at 2.05 to 2.27 Å, and lies 0.3 Å off the site, and one O atom has moved 1.1 Å off its site, and two O have formed a bond of 1.30 Å. At a charge of +2, it has 7 O at 2.18 to 2.61 Å, where Zr had 7 O at 2.05 to 2.27 Å, and 2 O atoms have moved 0.9 to 1.2 Å off their sites, and two O have formed a bond of 1.42 Å.", "The defect's own relaxation in HSE06 gained 0.09 eV at +2, 0.12 eV at +1, 0.05 eV at 0, 0.03 eV at −1 and 0.02 eV at −2.", "The following capture's numbers are only for information, and aren't settled, since one of its two states isn't counted as stable. At a charge of 0 the defect can capture an electron from the conduction-band bottom, which frees 3.60 eV. The atoms then move, by 7.9 amu^½ Å in mass-weighted distance, and give 3.69 eV to phonons, which is more than that, so it gives off no light. Of that relaxation, 0.26 eV is the correction for the cell's size, mostly for the ions' polarisation beyond it. The motion and its forces are only those within the cell. Any error in HSE06's gap passes into these energies. So this capture's relaxation may include a step from one well to another, which one pair of parabolas doesn't describe, and no phonon energy, Huang–Rhys factor, barrier or width is given. This capture is at the level (0/−1), 1.69 eV above the valence-band top and 3.60 eV below the conduction-band bottom. That isn't among the levels above, since the state at a charge of −1 misses being stable by 0.42 eV where it comes nearest. In that state, with one unpaired electron and 91% of the atoms' spin on two O, it has 7 O at 2.21 to 2.41 Å, where Zr had 7 O at 2.05 to 2.27 Å.", "HSE06 often makes so wide a gap too narrow, by a few tenths of an eV or, in the widest, by over 2 eV, so levels may lie further from one edge or both than is given, and one just inside the true gap may be missed.", "The search can miss holes that are trapped on separate anions, and the hybrid was given a further start for them only where its notes say so, on one choice of atoms. So a state with several holes may lie lower than any here, by some tenths of an eV or more, which would move or add levels on the valence band's side.", "This Ca has no valence electron left to give once the defect's charge is −2, so at 0 and +2 the further holes are on the host's atoms."], "on DD-RSH-CAM": ["Our DFT code then relaxed the perfect cell and seven of the defect's structures in DD-RSH-CAM, on the same lattice. The perfect cell's atoms moved by up to 0.06 Å, which gained 0.17 eV, and the defect's structures were given the same moves beforehand. The valence-band top and the gap of 6.33 eV are DD-RSH-CAM's by our DFT code for the crystal's own cell, whose atoms were relaxed likewise, but on a k-mesh and with its symmetry kept. That widened the gap by 0.17 eV. DD-RSH-CAM's share of exact exchange falls from 100% at short range to 21% at long range, which is the inverse of the crystal's electronic permittivity, and is half way between at 0.3 Å. Where a band edge is made of d levels whose shell isn't full, DD-RSH-CAM's gap can be far too wide: by 1 to 3 eV in the monoxides from MnO to NiO (Liu et al., 2020, J. Phys.: Condens. Matter 32, 015502). In our tests it is 0.7 eV too wide in TiO₂, whose shell is empty, and in LiCoO₂, whose cobalt has no moment, it is 6.5 eV where HSE06 gives 4.2.", "The study in r²SCAN has these doubts. At a charge of +1, but for the move of the valence-band top to HSE06's, holes are bound hardly more deeply than in the perfect crystal, if at all, and may lie on the host. So that charge isn't counted. Whether a charge more positive than 0 is stable isn't known, since that turns on an energy that this method can't give. The hybrid started only from its structures and what those became in the other hybrid, so a level beside a charge of +1 isn't settled here either.", "At a charge of +2 the last holes include some on the host's atoms, up to 4.7 Å from the guest. Their level of 1.24 eV is hardly deeper, if at all, than that of a hole in the perfect crystal, which we estimate at 1.12 eV. So that charge isn't counted. Whether a charge more positive than +1 is stable isn't known.", "At each structure's end our DFT code searched for a lower electronic state, with the net spin free. The atoms were held in that search, so it can miss a state that is lower only once they have moved. For the states that count it found none more than 0.03 eV lower.", "At a charge of +2 the defect was also relaxed from the structure and spin that it has in HSE06, which gave the state that counts, whose gain on relaxing is from there. At a charge of +1 the defect was also relaxed from the structure and spin that it has in HSE06, which gave no clearly lower state that it holds tightly.", "With r²SCAN, VASP also relaxed the states that are stable or nearly so in a larger supercell, of 144 atoms whose images lie 12.5 Å apart, and corrected them likewise. That changed their energies by +0.05 eV at +1, +0.07 eV at 0, 0.00 eV at −1 and +0.01 eV at −2. DD-RSH-CAM wasn't run in that cell, and its energies at those charges are given the same changes. Any other charge takes the change of the nearest one that was repeated without a trapped carrier. Where its own hole is spread and not trapped, that state takes the change of the one without it.", "As the Fermi level rises through the gap, the defect's charge seems to go from +2 to +1, then 0, then −2. (+2/+1) isn't settled, and came out 1.24 eV above the valence-band top and 5.09 eV below the conduction-band bottom. (+1/0) isn't settled, and came out 1.49 eV above the valence-band top and 4.83 eV below the conduction-band bottom. (0/−2) lies 1.96 eV above the valence-band top and 4.36 eV below the conduction-band bottom. It takes more than one electron at once (negative U), and there the charge −1 lies 0.30 eV higher.", "Counting from the valence-band top, the study from r²SCAN's energies, in HSE06's gap of 5.2 eV, has (+1/0) at 0.63 eV; (0/−2) at 1.17 eV. That puts (+1/0) 4.58 eV and (0/−2) 4.04 eV below HSE06's conduction-band bottom. Not all of that study's levels are settled.", "At a charge of −2, it has 7 O at 2.21 to 2.42 Å, where Zr had 7 O at 2.05 to 2.30 Å. At a charge of 0, it has 7 O at 2.23 to 2.37 Å, where Zr had 7 O at 2.05 to 2.30 Å, and one O atom has moved 1.4 Å off its site, and two O have formed a bond of 1.44 Å. At a charge of +1, with one unpaired electron and 91% of the atoms' spin on two O, it has 7 O at 2.23 to 2.32 Å, where Zr had 7 O at 2.05 to 2.30 Å, and lies 0.3 Å off the site, and one O atom has moved 1.4 Å off its site, and two O have formed a bond of 1.29 Å. At a charge of +2, it has 7 O at 2.17 to 2.51 Å, where Zr had 7 O at 2.05 to 2.30 Å, and lies 0.3 Å off the site, and one O atom has moved 1.2 Å off its site, and two O have formed a bond of 1.28 Å.", "The defect's own relaxation in DD-RSH-CAM gained 0.09 eV at +2, 0.31 eV at +1, 0.06 eV at 0, 0.05 eV at −1 and 0.03 eV at −2.", "The following capture's numbers are only for information, and aren't settled, since one of its two states isn't counted as stable. At a charge of 0 the defect can capture an electron from the conduction-band bottom, which frees 4.06 eV. The atoms then move, by 7.9 amu^½ Å in mass-weighted distance, and give 3.90 eV to phonons, so the emission peaks at 0.16 eV. Of that relaxation, 0.26 eV is the correction for the cell's size, mostly for the ions' polarisation beyond it. The motion and its forces are only those within the cell. Any error in DD-RSH-CAM's gap passes into these energies. So this capture's relaxation may include a step from one well to another, which one pair of parabolas doesn't describe, and no phonon energy, Huang–Rhys factor, barrier or width is given. This capture is at the level (0/−1), 2.27 eV above the valence-band top and 4.06 eV below the conduction-band bottom. That isn't among the levels above, since the state at a charge of −1 misses being stable by 0.30 eV where it comes nearest. In that state, with one unpaired electron and 91% of the atoms' spin on two O, it has 7 O at 2.21 to 2.40 Å, where Zr had 7 O at 2.05 to 2.30 Å.", "The search can miss holes that are trapped on separate anions, and the hybrid was given a further start for them only where its notes say so, on one choice of atoms. So a state with several holes may lie lower than any here, by some tenths of an eV or more, which would move or add levels on the valence band's side.", "This Ca has no valence electron left to give once the defect's charge is −2, so at 0 and +2 the further holes are on the host's atoms."]}, "run_times": ["HSE06 single point, with a search for lower states, in our DFT code (72 atoms): 295 s on 8 vCPUs (AMD EPYC).", "HSE06 relaxation, with a search for lower states, in our DFT code (72 atoms): 188 s on 8 vCPUs (AMD EPYC).", "HSE06 band edges of the host in our DFT code (12 atoms): 12 s on 16 vCPUs (AMD EPYC).", "HSE06 relaxation of the host's own cell in our DFT code (12 atoms): 41 s on 8 vCPUs (AMD EPYC).", "HSE06 band edges of the host in our DFT code (12 atoms): 31 s on 8 vCPUs (Intel Xeon).", "HSE06 relaxation, with a search for lower states, in our DFT code, 7 runs (72 atoms): 15 to 40 s each on one H200.", "DD-RSH-CAM single point, with a search for lower states, in our DFT code (72 atoms): 439 s on 8 vCPUs (AMD EPYC).", "DD-RSH-CAM relaxation, with a search for lower states, in our DFT code (72 atoms): 479 s on 8 vCPUs (AMD EPYC).", "DD-RSH-CAM band edges of the host in our DFT code (12 atoms): 20 s on 16 vCPUs (AMD EPYC).", "DD-RSH-CAM relaxation of the host's own cell in our DFT code (12 atoms): 230 s on 8 vCPUs (Intel Xeon).", "DD-RSH-CAM band edges of the host in our DFT code (12 atoms): 51 s on 8 vCPUs (AMD EPYC).", "DD-RSH-CAM relaxation, with a search for lower states, in our DFT code, 8 runs (72 atoms): 18 to 53 s each on one H200.", "HSE06 single point, with a search for lower states, in our DFT code (72 atoms): 17 s on one H200.", "DD-RSH-CAM single point, with a search for lower states, in our DFT code (72 atoms): 30 s on one H200.", "HSE06 single point of a reference in our DFT code, 2 runs (1 to 2 atoms): 13 to 41 s each on 8 vCPUs (AMD EPYC).", "r²SCAN single point, with a search for lower states, in our DFT code, 4 runs (72 atoms): 36 to 60 s each on 8 vCPUs (AMD EPYC).", "r²SCAN single point of a reference in our DFT code, 2 runs (1 to 2 atoms): 3 to 8 s each on 8 vCPUs (AMD EPYC).", "G₀W₀ of the host in our DFT code (12 atoms): 22 s on 16 vCPUs (AMD EPYC).", "G₀W₀ of a doped supercell in our DFT code (72 atoms): 52 s on 16 vCPUs (AMD EPYC)."]}